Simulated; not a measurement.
{"formula": "SrCd5Cl12", "space_group": "C2/m", "property": "electric field gradients and quadrupole couplings", "method": {"name": "r²SCAN+rVV10", "program": "dft", "known_error": "In our tests on 74 crystals, 83 quadrupole couplings of various elements lay typically 10% from the measured ones, and within 25% four times in five, though small ones can be far off."}, "notes": ["The gradients are for atoms at rest. Vzz is the tensor's principal value of largest size. A coupling is the size of eQVzz/h, for the isotope's tabulated quadrupole moment Q (Stone, IAEA, INDC(NDS)-0833, 2021). A site's number counts its element's sites in the structure's order.", "The remaining notes are on the crystal's structure and ground state.", "The gap of a halide in r²SCAN+rVV10 is typically 25 to 35% too narrow, by our tests."], "caution": "Some of these results are doubtful; see the notes after them.", "values": {"sites": {"Sr": {"Vzz_1e21_V_per_m2": 2.4, "asymmetry": 0.01, "isotope": "87Sr", "quadrupole_coupling_size_MHz": 17.7, "highest_NQR_line_MHz": 2.95}, "Cd1": {"Vzz_1e21_V_per_m2": 3.15, "asymmetry": 0.33}, "Cd2": {"Vzz_1e21_V_per_m2": 0.74, "asymmetry": 0.05}, "Cd3": {"Vzz_1e21_V_per_m2": 3.04, "asymmetry": 0.21}, "Cl1": {"Vzz_1e21_V_per_m2": -3.52, "asymmetry": 0.04, "Vzz_axis": "at 59° to its shortest bond (to Cd)", "isotope": "35Cl", "quadrupole_coupling_size_MHz": 6.96, "highest_NQR_line_MHz": 3.48}, "Cl2": {"Vzz_1e21_V_per_m2": -4.85, "asymmetry": 0.83, "Vzz_axis": "towards a neighbouring Sr", "isotope": "35Cl", "quadrupole_coupling_size_MHz": 9.58, "highest_NQR_line_MHz": 5.31}, "Cl3": {"Vzz_1e21_V_per_m2": -4.36, "asymmetry": 0.03, "Vzz_axis": "at 59° to its shortest bond (to Cd)", "isotope": "35Cl", "quadrupole_coupling_size_MHz": 8.62, "highest_NQR_line_MHz": 4.31}, "Cl4": {"Vzz_1e21_V_per_m2": -4.84, "asymmetry": 0.82, "Vzz_axis": "towards a neighbouring Sr", "isotope": "35Cl", "quadrupole_coupling_size_MHz": 9.57, "highest_NQR_line_MHz": 5.29}}}, "structure": {"cell": {"a": 6.776, "b": 11.736, "c": 11.809, "beta": 101.03}, "sites": [["Sr", "2a", 0, 0, 0], ["Cd", "2d", 0, 0.5, 0.5], ["Cd", "4g", 0, 0.3333, 0], ["Cd", "4h", 0, 0.1665, 0.5], ["Cl", "4i", 0.1249, 0, 0.3779], ["Cl", "4i", 0.3179, 0, 0.8715], ["Cl", "8j", 0.1275, 0.3339, 0.3807], ["Cl", "8j", 0.2232, 0.1804, 0.1287]], "relaxed_in": "r²SCAN+rVV10", "starting_structure": "a calculated one from the Alexandria database"}, "ground_state": {"method": "r²SCAN+rVV10", "program": "dft", "energy_above_hull_meV_per_atom": 31, "magnetic_order": "none"}, "notes_on_the_results": {"notes": ["By Löwdin's projections, Cl2's p orbital along the axis of Vzz holds 1.89 electrons, and the two across it 1.85 each on average; Cl3's p orbital along the axis of Vzz holds 1.91 electrons, and the two across it 1.87 each on average; Cl4's p orbital along the axis of Vzz holds 1.89 electrons, and the two across it 1.85 each on average. These counts move charge from anions to cations, so they compare only between sites with like neighbours, and to about 0.03 electron. In our tests an imbalance of under 0.2 electron followed the gradient poorly.", "Where the asymmetry is near 1, Vzz's sign and axis say little."]}, "run_times": {"this_property": ["r²SCAN+rVV10 single point with electric field gradients (18 atoms, 108 k-points): 16 s on 16 vCPUs (Intel Xeon).", "r²SCAN+rVV10 single point (18 atoms, 108 k-points): 18 s on 16 vCPUs (Intel Xeon).", "Together these used 9.1 vCPU-minutes."]}}